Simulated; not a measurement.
{"formula": "La2Co3NiAs4", "space_group": "P-4m2", "property": "magnetocrystalline anisotropy and orbital moments", "method": {"name": "r²SCAN with spin–orbit coupling, in the projected form, by second variation, summed by tetrahedra", "program": "dft", "known_error": "On 20 ferromagnetic metals in our tests, given their measured structures and orders, it had the measured easy direction for 16 and the anisotropy constant within a factor of two for 10, but another order can reverse its sign. r²SCAN has no unique form for spins that can tilt. On 60 random magnets with small cells, in the DFT code but with smearing, older PAW data and coarser k-meshes, the spin–orbit part in its multicollinear form, which we trust less, differed from the projected form's by a median of 21%, and had the other sign for 6. In the projected form, second variation came within 10% of self-consistent runs for 56 of the 58 of those that had both."}, "notes": ["These values belong to the calculated collinear order, which may well not be the real one, and another order would have others.", "The anisotropy is for 0 K, and includes the dipolar energy. We haven't tested the orbital moments against measurements.", "The remaining notes are on the crystal's structure and ground state.", "r²SCAN puts the magnetic metals Cr, Fe and Co too low in energy beside many of their compounds, so one that has been made can seem unstable, most of all where that element is among its competing phases.", "r²SCAN can give a metal moments that are too large, or that the real one lacks, and can choose the wrong order."], "caution": "The crystal's structure or ground state is in some doubt; see the notes after the results.", "structure": {"cell": {"a": 4.21, "c": 9.484}, "sites": [["La", "2g", 0, 0.5, 0.2514], ["Co", "1a", 0, 0, 0], ["Co", "2g", 0, 0.5, 0.61], ["Ni", "1b", 0.5, 0.5, 0], ["As", "1c", 0.5, 0.5, 0.5], ["As", "1d", 0, 0, 0.5], ["As", "2g", 0, 0.5, 0.8648]], "relaxed_in": "r²SCAN", "starting_structure": "a calculated one from the Alexandria database"}, "values": {"anisotropy_constant_MJ_per_m3": -0.1, "anisotropy_energy_meV_per_magnetic_atom": -0.1, "easy_plane_at_right_angles_to": "c", "direction_is_clear_of_the_k_point_error": true, "orbital_moments_μB": {"spins along c": {"La": -0.005, "Co1": 0.077, "Co2": 0.004, "Ni": 0.029}, "spins along a": {"La": -0.005, "Co1": 0.073, "Co2": 0.009, "Ni": 0.01}}}, "ground_state": {"method": "r²SCAN", "program": "dft", "energy_above_hull_meV_per_atom": 51, "magnetic_order": "antiferromagnetic", "kind_of_order_is_decided_in_this_method": false}, "notes_on_the_results": {"notes": ["In the calculated order, spins are parallel out to 9.41 Å, and opposed in all of the Co1–Co1 pairs at 9.48 Å and in all at 10.38 Å. An element's sites are numbered as they come in the structure. The real crystal's pattern can be another.", "Spin–orbit coupling is added to the collinear state by second variation. In r²SCAN the spin moments within atomic spheres are Co1 ±1.47, Co2 ±0.11, Ni ±0.30 μB. The magnetic atoms are taken to be those of Co1.", "The spins lie in the plane at right angles to c. Along c they cost 0.105 meV per magnetic atom more, so K = −0.100 MJ/m³, to within about 0.004 from the k-points and how they are summed.", "In meV per magnetic atom, the energy along a less that along c is made of −0.094 from spin–orbit coupling in second variation with smearing, +0.006 from removing the smearing and −0.017 from the dipolar fields between the atoms (without a sample's shape). Half the change in each element's spin–orbit energy is La −0.013, Co −0.098, Ni −0.039, As +0.059. That splits what two elements cause together equally between them, and would add up to the first part if second order were exact.", "Orbital moments are means over a site's atoms, projected on orthogonalised (Löwdin) atomic orbitals, in second variation, and positive where parallel to the atom's spin.", "The dipolar part is summed over the spin density of the run without spin–orbit coupling. It leaves out each atom's field on itself, taking an atom to be all the points that lie nearest to it. With touching spheres as the atoms, it would be −0.018 meV per magnetic atom, in place of −0.017.", "In its projected form, r²SCAN sees the spin density only along the direction that is being tested, so a tilt of the spins away from that direction has no exchange field.", "The finest k-mesh has 1,296 points. The directions' energies are summed on it by tetrahedra, which have no smearing but converge more slowly with the k-mesh. The density, the spin and orbital moments and the elements' shares have a Gaussian smearing of 0.1 eV. The PAW data and the cutoff, of 561 eV, are the defaults of the DFT code.", "The remaining notes are on the crystal's structure and ground state.", "The magnetic order is undecided, since the lowest states are too close to rank with confidence."]}, "run_times": {"this_property": ["r²SCAN single point (20 atoms, 162 k-points, spin-polarised): 2.3 min on 8 vCPUs (Intel Xeon).", "NumPy and SciPy, dipolar sum over the spin density: 8 s on 8 vCPUs (Intel Xeon).", "r²SCAN single point with force-theorem magnetic anisotropy, continued from the converged state, 2 runs (20 atoms, 162 k-points, spin-polarised): 2.9 min and 13 min (1,296-point k-mesh for the non-self-consistent bands) on 8 vCPUs (Intel Xeon).", "Together these used 2.4 vCPU-hours."]}}